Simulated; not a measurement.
{"formula": "Yb7Al5Ge8", "space_group": "C2/m", "property": "orbital make-up of the electronic states", "method": {"name": "r²SCAN, with Löwdin's projections of the states", "program": "our DFT code", "known_error": "In our tests on 61 crystals, our DFT code and VASP agreed within 0.05 eV on a centre and 1 point on a share nine times in ten, but another choice of orbitals often changes a share by 10 to 60% of itself, and typically moves a centre by 0.1 eV, or by 0.3 for an early metal's d and 0.7 for a metal's p."}, "notes": ["Our DFT code projects the states on free atoms' orbitals, made orthogonal by Löwdin's method, and our own script averages over energy, so counts and shares are approximate.", "A shell's centre is the mean energy of the middle 80% of its filled states, over all its element's atoms, and its marks are the means around their 10% and 90% points. Its count includes its share of the bonds, so a formally empty shell has one too.", "Energies are from the Fermi level, and states are counted down to −12 eV, or −17 for Yb 5d, Al 3p, Ge 4s and Ge 4p. A shell may have gaps between its marks, so its centre is a mean and needn't be a level. Weight in a distant band can pull a mark far out, and the centre too.", "Densities of states are of both spins, and are converged to about 5%, except beside narrow peaks and in dips. Those at the Fermi level are averaged over about 0.1 eV, so beside a steep edge they take in its tail.", "The rest of the states lies in shells that aren't named, such as most elements' outer s, or in no orbital, as between the atoms. Most metals' empty p shells aren't projected on, so their neighbours' counts and shares take in part of that weight.", "The d shell of Yb is wide enough to take in part of the neighbours' states, so its weight in the filled states and at the Fermi level can be too high.", "These states are calculated without spin–orbit coupling, which would split Yb 4f.", "The remaining notes are on the crystal's structure and ground state.", "r²SCAN binds trivalent Yb too weakly, by about 0.6 eV for each Yb atom beyond its usual error, and divalent YbCl₂ by 0.4, in our tests against measurement. It also puts Yb's filled 4f levels too high, which narrows the gap of a compound of divalent Yb or closes it."], "caution": "The crystal's structure or ground state is in some doubt; see the notes after the results.", "structure": {"cell": {"a": 15.831, "b": 4.239, "c": 12.631, "beta": 95.74}, "sites": [["Yb", "2a", 0, 0, 0], ["Yb", "4i", 0.018, 0, 0.2999], ["Yb", "4i", 0.1589, 0, 0.5433], ["Yb", "4i", 0.1874, 0, 0.8639], ["Al", "2d", 0, 0.5, 0.5], ["Al", "4i", 0.224, 0, 0.305], ["Al", "4i", 0.3885, 0, 0.8282], ["Ge", "4i", 0.177, 0, 0.1054], ["Ge", "4i", 0.3484, 0, 0.6182], ["Ge", "4i", 0.3871, 0, 0.3164], ["Ge", "4i", 0.4482, 0, 0.139]], "relaxed_in": "r²SCAN", "starting_structure": "a calculated one from the Materials Project"}, "values": {"filled_shells": {"Yb 5d": {"electrons_per_atom": 1.9, "centre_eV": -3.69, "lower_mark_eV": -9.5, "upper_mark_eV": -0.6}, "Yb 4f": {"electrons_per_atom": 13.7, "centre_eV": -0.29, "lower_mark_eV": -0.4, "upper_mark_eV": -0.2}, "Al 3p": {"electrons_per_atom": 1.9, "centre_eV": -4.04, "lower_mark_eV": -9.6, "upper_mark_eV": -1.2}, "Ge 4s": {"electrons_per_atom": 1.2, "centre_eV": -8.73, "lower_mark_eV": -10.6, "upper_mark_eV": -4.0}, "Ge 4p": {"electrons_per_atom": 2.9, "centre_eV": -2.81, "lower_mark_eV": -5.8, "upper_mark_eV": -1.0}}, "states_at_the_fermi_level_per_eV_per_atom": 0.54, "mean_states_per_eV_per_atom_in_ranges_from_the_fermi_level": {"−1.5 to 0 eV": 3.51, "−0.3 to 0 eV": 9.47, "0 to 0.3 eV": 0.26, "0 to 1.5 eV": 0.38}, "shares_at_the_fermi_level_percent": {"Yb 4f": 73, "Yb 5d": 11, "Ge 4p": 10, "Al 3p": 3, "Ge 4s": 1, "the rest": 2}, "states_at_the_fermi_level_per_eV_per_atom_of_its_element": {"Yb 5d": 0.17, "Yb 4f": 1.13, "Al 3p": 0.072, "Ge 4s": 0.007, "Ge 4p": 0.14}}, "ground_state": {"method": "r²SCAN", "program": "our DFT code", "energy_above_hull_meV_per_atom": 0, "magnetic_order": "none"}, "notes_on_the_results": {"notes": ["Within 1.5 eV of the Fermi level the density of states, per eV and atom and averaged over about 0.1 eV, is highest (19.27) at −0.30 eV. It stays above half of that from −0.42 to −0.18 eV. Within 1.5 eV of the Fermi level it is lowest (0.25) at +0.20 eV.", "The remaining notes are on the crystal's structure and ground state.", "Spin–orbit coupling takes the ground state's density of states at the Fermi level from 0.54 to 2.70 per eV per atom. So large a change may come from a sharp peak, and is then unreliable."]}, "run_times": {"this_property": ["Our DFT code, r²SCAN single point with density of states (20 atoms, 243 k-points, 1,536-point k-mesh for the density of states): 5.5 min on 16 vCPUs (AMD EPYC)."]}}